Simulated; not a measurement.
{"formula": "C16H24N6O6S2", "space_group": "P-1", "property": "orbital make-up of the electronic states", "method": {"name": "r²SCAN+rVV10, with Löwdin's projections of the states", "program": "our DFT code", "known_error": "In our tests on 61 crystals, our DFT code and VASP agreed within 0.05 eV on a centre and 1 point on a share nine times in ten, but another choice of orbitals often changes a share by 10 to 60% of itself, and typically moves a centre by 0.1 eV, or by 0.3 for an early metal's d and 0.7 for a metal's p."}, "notes": ["Our DFT code projects the states on free atoms' orbitals, made orthogonal by Löwdin's method, and our own script averages over energy, so counts and shares are approximate.", "A shell's centre is the mean energy of the middle 80% of its filled states, over all its element's atoms, and its marks are the means around their 10% and 90% points. Its count includes its share of the bonds, so a formally empty shell has one too.", "What a shell has below the lowest energy that is counted, as in the 2s bands of N, O and F, is left out, so its count can be short.", "Energies are from the valence-band top, and states are counted down to −12 eV. A shell may have gaps between its marks, so its centre is a mean and needn't be a level. Weight in a distant band can pull a mark far out, and the centre too.", "The shares of the highest filled and the lowest empty state are means over any states that are degenerate with them. Those within 0.3 eV can differ, since a flatter band nearby can outweigh that state.", "The rest of the states lies in shells that aren't named, such as most elements' outer s, or in no orbital, as between the atoms.", "The remaining notes are on the crystal's structure and ground state.", "In a crystal of molecules, the gap in r²SCAN+rVV10 was typically 35 to 45% narrower than by G₀W₀ in our tests."], "structure": {"cell": {"a": 6.706, "b": 7.653, "c": 10.489, "alpha": 99.16, "beta": 99.96, "gamma": 106.99}, "sites": [["C", "2i", 0.0349, 0.2604, 0.4466], ["C", "2i", 0.0138, 0.5866, 0.4692], ["C", "2i", 0.0731, 0.9934, 0.748], ["C", "2i", 0.1278, 0.9853, 0.2821], ["C", "2i", 0.1183, 0.8569, 0.6656], ["C", "2i", 0.2346, 0.2358, 0.4755], ["C", "2i", 0.2817, 0.0986, 0.3942], ["C", "2i", 0.4492, 0.3762, 0.1276], ["H", "2i", 0.091, 0.4548, 0.63], ["H", "2i", 0.1311, 0.2257, 0.0838], ["H", "2i", 0.193, 0.0809, 0.8358], ["H", "2i", 0.1786, 0.6372, 0.4572], ["H", "2i", 0.1921, 0.459, 0.1518], ["H", "2i", 0.2757, 0.8422, 0.689], ["H", "2i", 0.2529, 0.4278, 0.8385], ["H", "2i", 0.3544, 0.3239, 0.5633], ["H", "2i", 0.3428, 0.7547, 0.9299], ["H", "2i", 0.4364, 0.0789, 0.417], ["H", "2i", 0.3993, 0.0988, 0.0637], ["H", "2i", 0.4617, 0.3422, 0.8101], ["O", "2i", 0.0317, 0.6353, 0.1577], ["O", "2i", 0.1713, 0.8809, 0.0443], ["O", "2i", 0.4078, 0.8301, 0.229], ["N", "2i", 0.2456, 0.3485, 0.1326], ["N", "2i", 0.4085, 0.4523, 0.8332], ["N", "2i", 0.5094, 0.2297, 0.0864], ["S", "2i", 0.1895, 0.8203, 0.1716]], "relaxed_in": "r²SCAN+rVV10", "starting_structure": "a measured one from the Crystallography Open Database"}, "values": {"filled_shells": {"C 2p": {"electrons_per_atom": 2.8, "centre_eV": -4.34, "lower_mark_eV": -9.1, "upper_mark_eV": -0.5}, "H 1s": {"electrons_per_atom": 0.6, "centre_eV": -6.22, "lower_mark_eV": -9.9, "upper_mark_eV": -2.5}, "O 2p": {"electrons_per_atom": 4.9, "centre_eV": -3.04, "lower_mark_eV": -6.8, "upper_mark_eV": -0.9}, "N 2p": {"electrons_per_atom": 4.2, "centre_eV": -5.19, "lower_mark_eV": -9.7, "upper_mark_eV": -0.7}, "S 3p": {"electrons_per_atom": 1.5, "centre_eV": -6.55, "lower_mark_eV": -9.9, "upper_mark_eV": -4.3}}, "shares_within_0.3_eV_of_the_valence_band_top_percent": {"C 2p": 85, "O 2p": 11, "H 1s": 2, "N 2p": 1, "the rest": 1}, "shares_within_0.3_eV_of_the_conduction_band_bottom_percent": {"C 2p": 83, "O 2p": 4, "S 3p": 3, "H 1s": 2, "the rest": 7}, "shares_of_the_highest_filled_state_percent": {"C 2p": 82, "O 2p": 15, "H 1s": 2, "N 2p": 1, "the rest": 1}, "shares_of_the_lowest_empty_state_percent": {"C 2p": 84, "O 2p": 4, "S 3p": 3, "H 1s": 2, "the rest": 7}}, "ground_state": {"method": "r²SCAN+rVV10", "program": "our DFT code", "energy_above_hull_meV_per_atom": 132, "magnetic_order": "none"}, "run_times": {"this_property": ["Our DFT code, r²SCAN+rVV10 single point with density of states (54 atoms, 48 k-points, 432-point k-mesh for the density of states): 96 s on 16 vCPUs (AMD EPYC)."]}}